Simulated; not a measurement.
{"subject": "2H-WSe₂ with Ta on 12.5% of the W sites (2.0×10²¹ cm⁻³)", "series": ["Dopants on 12.5% of the W sites of 2H-WSe₂ (2.0×10²¹ cm⁻³)", "Ta on W in 2H-WSe₂"], "host": {"name": "2H-WSe₂", "space_group": "P6_3/mmc", "conventional_vectors_ang": {"a": [3.3, 0.0, 0.0], "b": [-1.65, 2.858, 0.0], "c": [0.0, 0.0, 13.151]}, "about": "Its lattice was relaxed beforehand in our DFT code, with r²SCAN+rVV10. It's the bulk layered crystal, and not a monolayer. Where the cell has several layers, only one holds a dopant.", "conduction_edge_at": "0.54 of the way from Γ to K", "valence_edge_at": "Γ"}, "cell": {"about": "One neutral dopant in a periodic cell with the undoped lattice, so the dopants form an ordered array, all of them substitutional, with no pairs, clusters or compensating defects. It doesn't show whether so much can be dissolved, or how much of it would be active in a real sample. In particular, one neutral dopant can't form a negative DX centre by taking another's electron.", "formula": "W7Se16Ta", "nearest_dopants_apart_ang": 6.6, "vectors_ang": [[6.6, 0.0, 0.0], [3.3, 5.716, 0.0], [0.0, 0.0, 13.151]]}, "structure": {"method": "r²SCAN+rVV10 in VASP 6.6.1 (our patched build), on a k-mesh of 4×4×4, shifted off Γ, with our own optimiser. PBEsol first relaxed 6 starts with no symmetry in a cell of 72 atoms: the dopant on its site, with its neighbours moved out or in, with a bond broken in either of two ways, and shaken. r²SCAN+rVV10 then relaxed the lowest few there, each with the symmetry that it nearly had, and the best once more with no symmetry and a bond stretched. The lowest, and up to three others that might be lower at this concentration, were then relaxed in this cell. A form with less symmetry is taken only if it's lower by about 0.03 eV. In r²SCAN+rVV10, a dopant whose valence differs from the replaced atom's began with a moment, and unless one is given lost it, or was lower without it. A hybrid's own relaxation, which wasn't run, might trap a carrier that this leaves free.", "site": "W site, beside 6 Se", "point_group": "-6m2", "keeps_the_site's_symmetry": true, "dopant's_move_ang": 0.0, "bonds_ang": ["Se 2.557", "Se 2.557", "Se 2.557", "Se 2.557", "Se 2.557", "Se 2.557"], "the_replaced_atom's_bonds_ang": ["Se 2.533", "Se 2.533", "Se 2.533", "Se 2.533", "Se 2.533", "Se 2.533"], "atoms_near_the_dopant_ang": ["Ta 0.000 0.000 0.000", "Se -1.667 -0.963 1.683", "Se -1.667 -0.963 -1.683", "Se 0.000 1.925 1.683", "Se 0.000 1.925 -1.683", "Se 1.667 -0.963 1.683", "Se 1.667 -0.963 -1.683"]}, "lattice_strain": {"method": "r²SCAN+rVV10 in VASP 6.6.1 (our patched build): the doped cell's stress, less the undoped cell's and corrected for the plane waves' cutoff and the forces left on its atoms, over the host's stiffness. This is the strain that would free the cell, to first order, averaged over the dopant's orientations. It includes the free carriers' own effect. The bands below are at the undoped lattice, and the gap's further change is the undoped host's under this strain, in r²SCAN+rVV10.", "known_error": "Against measured lattices, for 17 dopants in Si, Ge, diamond, GaAs, GaSb and two oxides, the median error in the strain over the dopants' density was 0.25 Å³, or 9%, with every sign right, which passed our check. In those oxides, Nb's in SrTiO₃ was 1% too large, and Sn's in In₂O₃ 37% too small. It has no layered host. ", "mean_linear_strain_percent": 0.128, "by_axis_percent": {"across c": 0.67, "along c": -0.955}, "linear_strain_over_the_dopants'_density_ang3": 0.64, "gap's_further_change_eV": -0.052}, "bands": {"method": "Each method is a self-consistent run in VASP 6.6.1 (our patched build) on the structure above, with a Gaussian smearing of 0.08 eV and no spin–orbit coupling. Our own script unfolds its orbitals by projecting them on the host's Bloch states. A doped cell's band edge is where most of the weight of the host's edge state has gone, so the dopant's own states may lie in the gap beyond it. Where the dopant splits degenerate states, an edge or valley is the mean of those that fold onto one k-point of the cell. Changes are from the same cell with no dopant, and an edge's own shift is against the mean potential at the cores of the host's atoms beyond the dopant's neighbours. A share on an atom is that of the weight within all the atoms' spheres. Carriers count as free where over half of their orbital (or 35%, if that gives a whole number of them) lies on the host's few states nearest the edge, or nearly all on its nearest dozen, and the edge itself holds some. Two filled orbitals that share one such state evenly count as one. The plane waves reach 330 eV, with the PAW files Se_GW, Ta_pv and W_sv. The undoped host's Fermi surface for that many carriers comes from fine k-meshes of its primitive cell, in the same method, at 0 K, and gives the rigid bands' values. The unfolded band's shift and slope at 4 pairs of k-points then give the values with the dopant, and those with the same carriers in a uniform background in its place. Those points lie away from the array's Bragg planes, on HSE06's surface for the nearest of 0.5, 1, 2 or 3 carriers in the cell. An ordered array also slows an orbital just by mixing in the host's states that it folds nearby, as a random alloy wouldn't. So the slope is divided by that which the same mixture of up to 14 of the nearest would have in the rigid bands. The Fermi level and the edges keep the array's repulsion between those states, except among nearly level ones, whose mean is taken. The optical mass is ne²/ε₀ωp², with ωp unscreened, so a measured plasma edge lies lower by about √ε∞. It has no enhancement by phonons. None of these functionals has the carriers' dynamical screening, which narrows a real doped crystal's gap, and only the hybrid has part of their exchange. The array folds host states near the valence edge onto each other, and the dopant's self-consistent potential mixes them. The scattering potential is the root-mean-square matrix element between those that first become nearly level, about 0.59 eV from the edge and 1.10 Å⁻¹ apart, times the cell's volume. Where a second band is nearly level at the same wavevector, the mean includes the element with it too, which may be zero by symmetry. In the Born approximation the rate of scattering between them goes as its square. It isn't a mobility, and says nothing of scattering between other states. It's left out where the dopant mixes them strongly with further levels.", "known_error": "The masses missed our check against measured plasma energies: for 10 pairs of host and dopant, HSE06's median error was 32%, and the meta-GGAs' 19 to 34%. In HSE06, Mo in In₂O₃ got no mass, and counts as a miss. P in Ge was within 1%, Sn in In₂O₃ about 10% too light, C in GaAs 45% too heavy, and Nb in SrTiO₃ 65% too light. Two labs' masses for Al in ZnO themselves differ by a factor of 1.8. The rise of the absorption edge, or of the Fermi level over the valence edge, missed our check: for 10 donors in oxides and GaN, HSE06's was always above the measured one, by a median of 0.24 eV, or 82%, and the meta-GGAs' by 0.23 to 0.29 eV. It had the right order in 39 of the 41 pairs of one lab's samples that differ by over 0.05 eV. The gap's narrowing by carriers missed our check: for Si in β-Ga₂O₃ and Zn in GaAs, HSE06 gave only about 12% of that inferred from measurements, and the meta-GGAs about 5%. In our tests on F in ZnO and Al in Si, a cutoff of 620 eV with finer grids moved the meta-GGAs' change of gap, Fermi level and mass by at most 1%. For Al in 54 atoms of Si, a finer k-mesh moved HSE06's by 3%, 1% and under 1%. The array's shape matters. For 147 dopants in two shapes of cell, scaled to one concentration, r²SCAN's change of gap differed by a median of 0.012 eV (28% of it), and for one in ten by over 0.04 eV, or more than its own size. Between two shapes of cell, for 120 donors and acceptors in r²SCAN, the dopant's effect on the Fermi level differed by a median of 0.006 eV (2% of its depth), and for one in ten by over 0.04 eV (9%). Its effect on the mass differed by under 4% of the mass for nine in ten. ", "HSE06, a screened hybrid": {"k_mesh": "3×3×3, through Γ", "spin": "It was started with a moment, and the array's moments are all parallel. An edge's level is the two spins' mean.", "outcome": "Each dopant gives 1 free hole to the host's valence band, or 2.0×10²¹ cm⁻³.", "moment_bohr_magnetons": {"in_the_dopant's_sphere": 0.06, "in_its_neighbours'": 0.01}, "undoped_gap_eV": 1.496, "gap_change_eV": -0.17, "conduction_edge": {"shift_eV": 0.103, "weight_kept_percent": 95, "on_the_dopant_percent": 2.5, "split_in_the_minority_spin_between": [{"shift_eV": 0.09, "weight_percent": 79}, {"shift_eV": 0.212, "weight_percent": 15}], "minority_spin_over_majority_eV": 0.018}, "valence_edge": {"shift_eV": 0.273, "weight_kept_percent": 91, "on_the_dopant_percent": 10.0, "split_in_the_minority_spin_between": [{"shift_eV": -0.863, "weight_percent": 8}, {"shift_eV": 0.349, "weight_percent": 91}], "minority_spin_over_majority_eV": 0.152}, "next_valleys": [{"band": "conduction", "at": "0.25 of the way from K to H", "from_the_edge_when_undoped_eV": 0.259, "change_eV": 0.045}, {"band": "valence", "at": "K", "from_the_edge_when_undoped_eV": 0.192, "change_eV": 0.084}], "free_holes": {"with_the_dopant": {"optical_mass_in_electron_masses": 0.791, "unscreened_plasma_energy_eV": 1.87}, "undoped_in_a_uniform_background": {"gap_change_eV": -0.036, "fermi_level_below_the_valence_edge_eV": 0.478, "optical_mass_in_electron_masses": 0.791, "unscreened_plasma_energy_eV": 1.87}, "undoped_with_rigid_bands": {"fermi_level_below_the_valence_edge_eV": 0.462, "optical_mass_in_electron_masses": 0.831, "optical_mass_by_axis": {"across c": 0.685, "along c": 1.45}, "unscreened_plasma_energy_eV": 1.83, "states_at_the_fermi_level_per_eV_cm3": 1.1e+22}}, "band_at_the_fermi_surface": {"slope_over_the_undoped_band's": 1.06, "at_each_pair_of_k_points": [1.05, 1.11, 1.04, 1.05], "with_only_the_seven_nearest_put_down_to_the_array": 1.06, "with_the_array's_own_slowing": 0.93, "weight_kept_percent": 84, "on_the_dopant_percent": 12.0, "mostly_in_its_shell": "d", "on_the_replaced_atom_when_undoped_percent": 9.4}, "notes": ["It's given no Fermi level with the dopant, since in such layered cells the sampled k-points often disagree with the cell's own k-mesh. Its mass rests on the same points, and so is uncertain."]}, "r²SCAN, a meta-GGA": {"k_mesh": "6×6×6, shifted off Γ", "spin": "It was started with a moment, and lost it.", "outcome": "Each dopant gives 1 free hole to the host's valence band, or 2.0×10²¹ cm⁻³.", "undoped_gap_eV": 1.136, "gap_change_eV": -0.091, "conduction_edge": {"shift_eV": 0.098, "weight_kept_percent": 94, "on_the_dopant_percent": 2.4, "split_between": [{"shift_eV": 0.078, "weight_percent": 79}, {"shift_eV": 0.19, "weight_percent": 15}]}, "valence_edge": {"shift_eV": 0.189, "weight_kept_percent": 94, "on_the_dopant_percent": 10.0}, "next_valleys": [{"band": "conduction", "at": "0.25 of the way from K to H", "from_the_edge_when_undoped_eV": 0.255, "change_eV": 0.045}, {"band": "valence", "at": "K", "from_the_edge_when_undoped_eV": 0.225, "change_eV": 0.054}], "free_holes": {"with_the_dopant": {"optical_mass_in_electron_masses": 0.917, "unscreened_plasma_energy_eV": 1.74}, "undoped_in_a_uniform_background": {"gap_change_eV": 0.015, "fermi_level_below_the_valence_edge_eV": 0.461, "optical_mass_in_electron_masses": 0.904, "unscreened_plasma_energy_eV": 1.75}, "undoped_with_rigid_bands": {"fermi_level_below_the_valence_edge_eV": 0.456, "optical_mass_in_electron_masses": 0.897, "optical_mass_by_axis": {"across c": 0.758, "along c": 1.41}, "unscreened_plasma_energy_eV": 1.76, "states_at_the_fermi_level_per_eV_cm3": 1.2e+22}, "rigid_bands'_change_with_spin_orbit_coupling": {"fermi_level's_depth_eV": -0.028, "optical_mass_percent": 9}}, "band_at_the_fermi_surface": {"slope_over_the_undoped_band's": 0.98, "at_each_pair_of_k_points": [0.97, 0.96, 0.98, 0.99], "with_only_the_seven_nearest_put_down_to_the_array": 0.97, "with_the_array's_own_slowing": 0.86, "weight_kept_percent": 87, "on_the_dopant_percent": 12.0, "mostly_in_its_shell": "d", "on_the_replaced_atom_when_undoped_percent": 9.4}, "scattering_potential_for_holes_eV_ang3": 36.0, "notes": ["It's given no Fermi level with the dopant, since in such layered cells the sampled k-points often disagree with the cell's own k-mesh. Its mass rests on the same points, and so is uncertain.", "It may also have a state with a moment, as another method does. Their energies weren't compared."]}, "TASK, a meta-GGA made for band gaps": {"k_mesh": "6×6×6, shifted off Γ", "spin": "It was started with a moment, and the array's moments are all parallel. An edge's level is the two spins' mean.", "outcome": "Each dopant gives 1 free hole to the host's valence band, or 2.0×10²¹ cm⁻³.", "undoped_gap_eV": 1.395, "gap_change_eV": -0.118, "conduction_edge": {"shift_eV": 0.092, "weight_kept_percent": 93, "on_the_dopant_percent": 1.7, "split_in_the_minority_spin_between": [{"shift_eV": 0.08, "weight_percent": 77}, {"shift_eV": 0.185, "weight_percent": 15}], "minority_spin_over_majority_eV": 0.012}, "valence_edge": {"shift_eV": 0.21, "weight_kept_percent": 92, "on_the_dopant_percent": 11.0, "minority_spin_over_majority_eV": 0.031}, "next_valleys": [{"band": "conduction", "at": "0.25 of the way from K to H", "from_the_edge_when_undoped_eV": 0.096, "change_eV": 0.061}, {"band": "valence", "at": "K", "from_the_edge_when_undoped_eV": 0.222, "change_eV": 0.069}], "free_holes": {"with_the_dopant": {"optical_mass_in_electron_masses": 0.862, "unscreened_plasma_energy_eV": 1.8}, "undoped_in_a_uniform_background": {"gap_change_eV": 0.008, "fermi_level_below_the_valence_edge_eV": 0.468, "optical_mass_in_electron_masses": 0.865, "unscreened_plasma_energy_eV": 1.79}, "undoped_with_rigid_bands": {"fermi_level_below_the_valence_edge_eV": 0.46, "optical_mass_in_electron_masses": 0.86, "optical_mass_by_axis": {"across c": 0.705, "along c": 1.53}, "unscreened_plasma_energy_eV": 1.8, "states_at_the_fermi_level_per_eV_cm3": 1.1e+22}}, "band_at_the_fermi_surface": {"slope_over_the_undoped_band's": 1.0, "at_each_pair_of_k_points": [1.01, 0.99, 0.99, 1.0], "with_only_the_seven_nearest_put_down_to_the_array": 0.99, "with_the_array's_own_slowing": 0.88, "weight_kept_percent": 84, "on_the_dopant_percent": 13.0, "mostly_in_its_shell": "d", "on_the_replaced_atom_when_undoped_percent": 9.5}, "notes": ["It's given no Fermi level with the dopant, since in such layered cells the sampled k-points often disagree with the cell's own k-mesh. Its mass rests on the same points, and so is uncertain."]}, "LAK, a meta-GGA made for gaps and bonding": {"k_mesh": "6×6×6, shifted off Γ", "spin": "It was started with a moment, and the array's moments are all parallel. An edge's level is the two spins' mean.", "outcome": "Each dopant gives 1 free hole to the host's valence band, or 2.0×10²¹ cm⁻³.", "undoped_gap_eV": 1.201, "gap_change_eV": -0.104, "conduction_edge": {"shift_eV": 0.101, "weight_kept_percent": 94, "on_the_dopant_percent": 2.3, "split_in_the_minority_spin_between": [{"shift_eV": 0.09, "weight_percent": 78}, {"shift_eV": 0.2, "weight_percent": 15}], "minority_spin_over_majority_eV": 0.016}, "valence_edge": {"shift_eV": 0.204, "weight_kept_percent": 93, "on_the_dopant_percent": 10.0, "minority_spin_over_majority_eV": 0.048}, "next_valleys": [{"band": "conduction", "at": "0.25 of the way from K to H", "from_the_edge_when_undoped_eV": 0.263, "change_eV": 0.044}, {"band": "valence", "at": "K", "from_the_edge_when_undoped_eV": 0.223, "change_eV": 0.067}], "free_holes": {"with_the_dopant": {"optical_mass_in_electron_masses": 0.898, "unscreened_plasma_energy_eV": 1.76}, "undoped_in_a_uniform_background": {"gap_change_eV": 0.001, "fermi_level_below_the_valence_edge_eV": 0.478, "optical_mass_in_electron_masses": 0.877, "unscreened_plasma_energy_eV": 1.78}, "undoped_with_rigid_bands": {"fermi_level_below_the_valence_edge_eV": 0.466, "optical_mass_in_electron_masses": 0.872, "optical_mass_by_axis": {"across c": 0.735, "along c": 1.39}, "unscreened_plasma_energy_eV": 1.79, "states_at_the_fermi_level_per_eV_cm3": 1.1e+22}}, "band_at_the_fermi_surface": {"slope_over_the_undoped_band's": 0.98, "at_each_pair_of_k_points": [0.98, 0.95, 0.98, 0.99], "with_only_the_seven_nearest_put_down_to_the_array": 0.97, "with_the_array's_own_slowing": 0.87, "weight_kept_percent": 86, "on_the_dopant_percent": 12.0, "mostly_in_its_shell": "d", "on_the_replaced_atom_when_undoped_percent": 9.4}, "notes": ["It's given no Fermi level with the dopant, since in such layered cells the sampled k-points often disagree with the cell's own k-mesh. Its mass rests on the same points, and so is uncertain."]}}, "run_times": ["PBEsol relaxation of a doped cell in VASP, 6 runs (72 atoms): 430 to 1,263 s each on 16 vCPUs (AMD EPYC, Intel Xeon).", "r²SCAN+rVV10 relaxation of a doped cell in VASP, 2 runs (72 atoms): 855 to 2,257 s each on 32 vCPUs (AMD EPYC, Intel Xeon).", "r²SCAN+rVV10 relaxation of a doped cell in VASP (24 atoms): 423 s on 16 vCPUs (Intel Xeon).", "r²SCAN+rVV10 stress of the doped cell in VASP (24 atoms): 818 s on 16 vCPUs (AMD EPYC).", "r²SCAN+rVV10 stress of the undoped cell in VASP (24 atoms): 367 s on 16 vCPUs (Intel Xeon).", "r²SCAN bands of the doped cell in VASP (24 atoms): 447 s on 16 vCPUs (Intel Xeon).", "r²SCAN bands of the undoped cell in VASP (24 atoms): 272 s on 16 vCPUs (AMD EPYC).", "r²SCAN bands of the undoped cell with carriers in a uniform background in VASP (24 atoms): 308 s on 16 vCPUs (AMD EPYC).", "TASK bands of the doped cell in VASP (24 atoms): 386 s on 16 vCPUs (Intel Xeon).", "TASK bands of the undoped cell in VASP (24 atoms): 290 s on 16 vCPUs (Intel Xeon).", "TASK bands of the undoped cell with carriers in a uniform background in VASP (24 atoms): 294 s on 16 vCPUs (Intel Xeon).", "LAK bands of the doped cell in VASP (24 atoms): 482 s on 16 vCPUs (Intel Xeon).", "LAK bands of the undoped cell in VASP (24 atoms): 237 s on 16 vCPUs (Intel Xeon).", "LAK bands of the undoped cell with carriers in a uniform background in VASP (24 atoms): 289 s on 16 vCPUs (AMD EPYC).", "HSE06 bands of the doped cell in VASP (24 atoms): 5,192 s on 32 vCPUs (AMD EPYC).", "HSE06 bands of the undoped cell in VASP (24 atoms): 2,106 s on 32 vCPUs (Intel Xeon).", "HSE06 bands of the undoped cell with carriers in a uniform background in VASP (24 atoms): 2,624 s on 32 vCPUs (AMD EPYC)."]}